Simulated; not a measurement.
{"formula": "RbMnP3O9", "space_group": "Pnma", "property": "Bader charges", "method": {"name": "r²SCAN+U (U = 1.7 eV on Mn), with Bader's analysis of the density", "program": "our DFT code", "known_error": "In our tests on over 100 crystals, our DFT code's and VASP's mean charges of an element differed by 0.01 e in the median, and by about 0.3 e at most, in perchlorates, where our DFT code's match a calculation with all the electrons."}, "notes": ["Sites are numbered by element in the order of the structure's list, and are given only where an element's atoms differ by 0.05 e or more.", "A Bader charge is not an oxidation state: in a salt it's usually smaller, and in an alloy it also counts how the atoms share the space.", "Our own script averages the atoms' charges, and gives any maximum of the density on a bond between two like atoms of a non-metal or metalloid to those atoms.", "The remaining notes are on the crystal's structure and ground state.", "In our tests on oxides of divalent Mn or Ni, the gap in r²SCAN with a U was mostly too narrow, by up to 1.8 eV.", "r²SCAN+U can choose the wrong magnetic order, or give one to a crystal that really has none."], "caution": "The crystal's structure or ground state is in some doubt; see the notes after the results.", "values": {"mean_charges_e": {"Rb": 0.91, "Mn": 1.66, "P": 3.86, "O": -1.57}, "charges_of_unlike_sites_e": {"O1": -1.55, "O2": -1.62, "O3": -1.56, "O4": -1.56, "O5": -1.56, "O6": -1.6}, "mean_basin_volumes_Å3": {"Rb": 26.3, "Mn": 10.0, "P": 3.0, "O": 16.9}}, "structure": {"cell": {"a": 9.477, "b": 7.371, "c": 12.204}, "sites": [["Rb", "4c", 0.0973, 0.25, 0.085], ["Mn", "4c", 0.4856, 0.25, 0.7161], ["P", "4c", 0.202, 0.25, 0.5446], ["P", "8d", 0.2464, 0.0472, 0.3488], ["O", "4c", 0.0974, 0.25, 0.6337], ["O", "4c", 0.2913, 0.25, 0.312], ["O", "4c", 0.3568, 0.25, 0.5672], ["O", "8d", 0.1199, 0.0531, 0.8698], ["O", "8d", 0.1427, 0.5224, 0.2682], ["O", "8d", 0.1673, 0.0817, 0.4636]], "relaxed_in": "r²SCAN+U (U = 1.7 eV on Mn)", "starting_structure": "a calculated one from the Materials Cloud three-dimensional crystals database, as copied in the data set Massive Atomic Diversity"}, "ground_state": {"method": "r²SCAN+U", "program": "our DFT code", "energy_above_hull_meV_per_atom": 0, "magnetic_order": "antiferromagnetic", "kind_of_order_is_decided_in_this_method": false}, "notes_on_the_results": {"notes": ["The basins leave out 8% of the cell, where the density is under 0.001 electrons per bohr³.", "The remaining notes are on the crystal's structure and ground state.", "The magnetic order is undecided, since the lowest states are too close to rank with confidence.", "The gap depends on the order: in r²SCAN+U and on the same k-points, another state, with a net moment of 2.5 μB per formula unit, has a gap that is 0.08 eV narrower."]}, "run_times": {"this_property": ["Our DFT code, r²SCAN+U single point with Bader charges (56 atoms, 54 k-points, spin-polarised): 2.7 min on 16 vCPUs (AMD EPYC)."]}}